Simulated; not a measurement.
{"property": "capture of carriers at a defect's level", "host": "zinc-blende GaAs", "formula": "GaAs", "space_group": "F-43m", "defect": "Be on a site of Ga next to Cu on a site of Ga", "symbol": "Be_Ga–Cu_Ga", "level": "(0/-1)", "series": ["Capture at the levels of Be_Ga–Cu_Ga in zinc-blende GaAs", "Capture at the (0/-1) level of Be_Ga in zinc-blende GaAs, alone and with a neighbouring defect", "Capture at the (0/-1) level of Cu_Ga in zinc-blende GaAs, alone and with a neighbouring defect"], "method": "Every value is calculated by DFT, and not measured, in our plane-wave PAW DFT code. Each is under its method's name: the screened hybrid HSE06; DD-r²SCAN, which is r²SCAN with a share of 1/ε∞ = 0.086 of unscreened exact exchange; the middle-range hybrid HISS; or plain r²SCAN, whose gap is too narrow. The cell has 216 sites, on r²SCAN's lattice, with one mean-value k-point and smooth cutoffs centred on 360 eV (HSE06 and HISS) and 450 eV (DD-r²SCAN and r²SCAN). The defect's runs and the band edges take large frozen cores for As. Each charge's start came from a search of many sites, shapes and spins in r²SCAN and HSE06, on an earlier build. HSE06 relaxed those starts. To find two states that a downhill path joins, one charge's structure is then given the other charge and relaxed. Each method relaxed both states at those spins, and followed each along the line through the minima, with closed shells kept unpolarised. Lower electronic states were searched for at both minima's structures, and not at the other points. The points take a looser SCF tolerance than the default, which moved a test's energy by under 0.2 meV. Where the carrier leaves its orbital on the defect, the difference of the two curves is extended as a straight line. Levels have Kumagai and Oba's correction (Phys. Rev. B 89, 195205), and count from that method's own band edges. The ions beyond the cell are added, as a second vibration that a point charge displaces, to the relaxation energies, Huang–Rhys factors, light, barriers and cross-sections. Cross-sections follow Alkauskas, Yan and Van de Walle (Phys. Rev. B 90, 075202), on each method's anharmonic curves. All take HSE06's electron–phonon coupling with the bands within 26 meV of the edge, uncorrected for the cell's charge, and a point charge's Sommerfeld factor at HSE06's harmonic mean mass. That analysis is by our own code. There is no spin–orbit coupling, dispersion term, vibrational entropy or narrowing of the gap by vibrations.", "lab_check": {"result": "This kind missed most of the marks that were set before it was compared with measurements. Only its levels passed. The figures are HSE06's, mostly for Si, Ge and GaN, and no gate oxide or silicon nitride was checked.", "levels": "Passed in HSE06 and DD-r²SCAN, and missed in the other two. 55 of 57 were found, and missed by 0.13 eV on average (10% of the gap), and by up to 0.67. DD-r²SCAN's missed by 0.13, HISS's by 0.18 and r²SCAN's by 0.28. Differences within a host missed by 0.14 eV, which is 90% of their mean size, though those over 0.2 eV had the right sign in 93% of pairs. The only three in oxides (Ga₂O₃ and ZnO) were all about 0.4 eV too shallow (34 to 71% of their depth). HSE06's gaps of GaN and AlN are 8% too narrow, and the other hybrids' 5 to 16% too wide. Oxides' gaps may be further off.", "relaxation_energies": "Missed. 20 were too large by 0.17 eV on average (53% of the measured mean), as an offset and not a factor, and the other hybrids' were larger still. In GaN about 0.07 eV of that comes from how the measured ones are defined. Changes within a host were good to 28%, and those over 0.1 eV had the right sign in 96% of pairs. Ten phonon energies were 37% too low, largely as they leave out the ions beyond the cell.", "light": "Missed. All 16 energies were too low, by 0.45 eV on average (17%; DD-r²SCAN's missed by 12% and HISS's by 11%) and by up to 1.3 in ZnO, though changes over 0.2 eV within a host all had the right sign. Ten widths in GaN were within 11% on average, but their order was unreliable.", "cross_sections": "Missed badly. 30 of 44 got a value. The 16 that release under three times their relaxation energy were off by a median factor of 10, and by up to 10⁵. The other 14 were off by a median factor of about 6,000, and by up to 10¹⁰ or more, nearly all too low, as were all 7 at attractive centres.", "barriers": "Missed. The cross-sections' own had a value for only 11, which missed by 0.02 eV on average, or as much as their size. Of the 16 classical barriers on the curves, 8 were under 0.1 eV, and the rest were 0.12 to 2.3 eV. So a high barrier or a small cross-section here doesn't show that the real capture is slow."}, "known_error": "A random sample, of 69 levels of 25 defects, was repeated in HSE06 in a cell about twice as large, at one k-point. In gaps over 2 eV the levels moved by 0.3% of the gap on average, the relaxation energies by 1.5% of their mean and the barriers by 5% of theirs. In narrower gaps those were 1.3%, 7% and 27%, the last mostly in a few cases. Cross-sections typically moved under twofold, but at worst by over 10⁵ (in Ge). By the later, fuller set of those repeats, about one in nine distances between the minima, and one in seven Huang–Rhys factors, moved by 10% or more. Searching 26 crossings in all coordinates changed their barriers by about 20% of their mean, and lowered 5 by over 0.1 eV. In a small cell, VASP's HSE06 repeated 172 sums of the two relaxation energies to 0.3% of their mean in the wider gaps, and to 0.5% in the narrower. In one more it ended in another electronic state, and was 55% higher. A barrier that rests on an extended curve is rough. Searching 61 defects again, with three times the random moves, found a lower state at 7 of their 183 stable charges (4%).", "definitions": "Q is the mass-weighted distance along the straight line from the higher charge's minimum (x = 0) to the lower's (x = 1). A charge's relaxation energy is its energy at the other's structure above its own minimum. Its phonon energy is from the cell's curvature along Q about that minimum, and its Huang–Rhys factor counts the phonons in its relaxation. A barrier on the curves is the least classical energy at which the two states meet, with the carrier at its band's edge. Tunnelling or a crossing off the line can make a real activation energy far lower, and a repulsive centre's field adds to it. Marcus's is (released − λ)²/4λ, for the mean relaxation energy λ, where the two are within twofold. A capture is inverted if it releases more than the final charge's relaxation energy. Light's energies are vertical ones, between the level and that band's edge. They're given where they lie in the gap and both charges keep the carrier on the defect, and don't show that it glows. A width is at half height, for a Gaussian. It takes one vibration along the line for all those in the cell, and so is narrower than they would give wherever soft and stiff ones both take part. A cross-section is for direct capture by many phonons alone, into one final structure, and is the coefficient over √(3kT/m), with the density-of-states mass. It leaves out capture through excited or hydrogen-like states, other vibrations, Auger capture and light, so a real one can be far larger. The carrier is taken to be in its band, though many oxides trap holes by themselves. A host's atom between the sites, with an empty site beside it, has sometimes just swung aside by about 1 Å, with its bonds whole. A small v is a vacancy.", "notes_with_values_in_HSE06_unless_they_name_another_method": ["Some of these results are doubtful; see the notes after them."], "band_gap_eV": {"HSE06": 1.35, "DD-r²SCAN": 1.35, "HISS": 1.72, "r²SCAN": 0.96}, "level_above_valence_band_eV": {"HSE06": 0.11, "DD-r²SCAN": 0.18}, "distance_between_the_minima_u½Å": {"HSE06": 0.96, "DD-r²SCAN": 0.81}, "longest_move_of_an_atom_Å": {"HSE06": 0.04, "DD-r²SCAN": 0.03}, "part_of_each_relaxation_energy_from_ions_beyond_the_cell_eV": 0.01, "states": [{"charge": 0, "net_spin_μB": 1, "structure_in_HSE06": "One Cu lies on a 4-fold site of Ga, with 4 As at 2.36 to 2.43 Å. One Be lies on a 4-fold site of Ga, with 4 As at 2.25 to 2.30 Å. Those two atoms are 4.00 Å apart.", "relaxation_energy_eV": {"HSE06": 0.03, "DD-r²SCAN": 0.03}, "phonon_energy_meV": {"HSE06": 13, "DD-r²SCAN": 14}, "Huang_Rhys_factor": {"HSE06": 1.8, "DD-r²SCAN": 1.5}}, {"charge": -1, "net_spin_μB": 2, "structure_in_HSE06": "One Cu lies on a 4-fold site of Ga, with 4 As at 2.37 to 2.42 Å. One Be lies on a 4-fold site of Ga, with 4 As at 2.26 to 2.29 Å. Those two atoms are 4.00 Å apart.", "relaxation_energy_eV": {"HSE06": 0.04, "DD-r²SCAN": 0.03}, "phonon_energy_meV": {"HSE06": 14, "DD-r²SCAN": 15}, "Huang_Rhys_factor": {"HSE06": 2.0, "DD-r²SCAN": 1.6}}], "electron_capture": {"reaction": "Be_Ga–Cu_Ga(0) + e⁻ → Be_Ga–Cu_Ga(-1)", "centre": "neutral", "energy_released_eV": {"HSE06": 1.24, "DD-r²SCAN": 1.17}, "barrier_on_the_curves_eV": {"HSE06": "over 2.5", "DD-r²SCAN": "over 2.5"}, "Marcus's_barrier_eV": {"HSE06": "over 2.5", "DD-r²SCAN": "over 2.5"}, "emitted_light_eV": {"HSE06": 1.2, "DD-r²SCAN": 1.14}, "its_width_at_0_K_eV": {"HSE06": 0.07, "DD-r²SCAN": 0.07}, "absorbed_light_that_frees_the_carrier_eV": {"HSE06": 1.27, "DD-r²SCAN": 1.2}, "doubts_on_the_cross_section": "In HSE06 the capture releases over three times its relaxation energy, where one vibration gives far too little, and other routes usually take over. The coupling along the line is very weak, as it is where symmetry forbids it, so other vibrations, or a band just past the edge, may carry the capture.", "direct_multiphonon_cross_section_at_300_K_cm²": {"HSE06": "under 1e-24", "DD-r²SCAN": "under 1e-24"}, "in_HSE06": {"coupling_eV_per_u½Å": 0.0001, "coupling_taken_at": "Be_Ga–Cu_Ga(0)", "Sommerfeld_factor_at_300_K": 1.0}}, "hole_capture": {"reaction": "Be_Ga–Cu_Ga(-1) + h⁺ → Be_Ga–Cu_Ga(0)", "centre": "attractive", "energy_released_eV": {"HSE06": 0.11, "DD-r²SCAN": 0.18}, "barrier_rests_on_an_extended_curve_in": "HSE06 and DD-r²SCAN", "barrier_on_the_curves_eV": {"HSE06": 0.05, "DD-r²SCAN": 0.19}, "Marcus's_barrier_eV": {"HSE06": 0.04, "DD-r²SCAN": 0.17}, "emitted_light_eV": {"HSE06": 0.08, "DD-r²SCAN": 0.15}, "its_width_at_0_K_eV": {"HSE06": 0.06, "DD-r²SCAN": 0.06}, "absorbed_light_that_frees_the_carrier_eV": {"HSE06": 0.15, "DD-r²SCAN": 0.21}, "no_cross_section": "No usable electron–phonon coupling was obtained."}, "agreement_between_methods": {"the_level_lies": {"in the gap's lower half": "HSE06 and DD-r²SCAN"}, "the_lower_barrier_on_the_curves_is": {"the hole's": "HSE06 and DD-r²SCAN"}, "the_electron's_capture_is": {"inverted": "HSE06 and DD-r²SCAN"}, "the_hole's_capture_is": {"inverted": "HSE06 and DD-r²SCAN"}, "range_of_λ_among_the_hybrids_as_percent_of_its_mean": 10}, "atoms_in_HSE06": {"orbital_that_takes_the_carrier": "By Löwdin's projections at x = 0.5 and one k-point, which can make like atoms differ, it has 14% on As1 (mostly p) and 6% on As7 (mostly p), and 31% on the half of the atoms that is furthest from the defect.", "bonds_and_near_distances_that_change_most_Å_from_0_to_-1": ["As7–Ga2 2.481 → 2.459", "As6–Ga3 2.477 → 2.460", "As1–Ga1 2.474 → 2.459", "Ga1–As8 2.497 → 2.483", "As5–Cu1 2.355 → 2.367", "As4–Be1 2.298 → 2.286"], "columns": "atom | place at x = 0, in Å from the defect's middle | move to x = 1, in Å | moments at x = 0 and 1, in μB | Bader charges likewise", "nearest_atoms": ["Cu1 | -0.06 1.41 -1.41 | 0.00 0.00 0.00 | 0.17 0.32 | 0.21 0.23", "Be1 | 0.06 -1.41 1.41 | -0.02 0.00 0.00 | 0.00 0.01 | 1.54 1.54", "As1 | -1.20 -0.09 0.10 | -0.01 0.01 -0.02 | 0.07 0.25 | -0.83 -0.88", "As2 | 1.35 -2.73 0.09 | 0.00 0.01 0.00 | 0.00 0.01 | -1.01 -1.01", "As3 | 1.35 -0.09 2.74 | 0.00 0.00 -0.01 | 0.00 0.01 | -1.01 -1.01", "As4 | -1.30 -2.72 2.72 | 0.00 0.00 0.00 | 0.00 0.03 | -0.99 -1.01", "As5 | -1.34 2.81 -2.81 | -0.01 0.01 0.00 | 0.03 0.04 | -0.73 -0.75", "As6 | 1.37 0.02 -2.76 | 0.03 0.02 0.00 | 0.15 0.21 | -0.65 -0.66", "As7 | 1.37 2.76 -0.01 | 0.03 0.01 -0.02 | 0.12 0.21 | -0.64 -0.66", "Ga1 | -2.72 -1.33 -1.41 | -0.02 -0.01 0.02 | 0.01 0.03 | 0.78 0.79", "Ga2 | 2.79 4.22 -1.43 | 0.02 0.01 0.01 | 0.01 0.02 | 0.79 0.80", "Ga3 | 2.79 1.43 -4.23 | 0.01 0.00 0.00 | 0.01 0.02 | 0.79 0.80", "As8 | -4.19 -2.79 -0.02 | -0.01 -0.01 0.00 | 0.00 0.04 | -0.79 -0.81"]}, "curves_in_HSE06": {"columns": "x | Q in u½Å | the cell's energy in eV above its own minimum, of Be_Ga–Cu_Ga(0) | of Be_Ga–Cu_Ga(-1). Brackets mark a point that the curve leaves out, as one charge's electrons are changing their state there or before it, and a dash one that wasn't obtained.", "points": ["-11.60 | -11.14 | 2.592 | 3.220", "-8.51 | -8.17 | 1.398 | 1.874", "-5.62 | -5.39 | 0.605 | 0.923", "-2.79 | -2.68 | 0.147 | 0.308", "0.00 | 0.00 | 0.000 | 0.022", "0.25 | 0.24 | 0.001 | 0.012", "0.50 | 0.48 | 0.004 | 0.005", "0.75 | 0.72 | 0.010 | 0.001", "1.00 | 0.96 | 0.018 | 0.000", "3.54 | 3.40 | (0.174) | 0.140", "6.25 | 6.00 | – | 0.594", "9.13 | 8.76 | – | 1.365", "12.47 | 11.97 | – | 2.684"]}, "host_crystal": {"primitive_cell_Å": ["2.8340 -2.8341 0.0000", "-2.8340 0.0000 -2.8340", "2.8340 2.8341 0.0000"], "supercell_matrix": [[3, 6, 3], [3, 0, 3], [3, 0, -3]], "nearest_image_Å": 17, "means_over_directions_in_r²SCAN": {"optical_permittivity": 11.67, "static_permittivity": 13.6, "mean_longitudinal_optical_phonon_meV": 36}, "masses_of_one_band_and_valley_in_HSE06": {"electron": {"density_of_states": 0.061, "harmonic_mean": 0.061}, "hole": {"density_of_states": 0.58, "harmonic_mean": 0.13}}}, "notes_on_the_results": {"notes_with_values_in_HSE06_unless_they_name_another_method": ["In the search for starts this pair at -1 lay above its separated parts at every Fermi level, so there it isn't bound, and would last only while they can't move.", "In HSE06 and DD-r²SCAN the carrier's orbital reaches across much of the cell, so its values may depend on the cell's size.", "In HISS and r²SCAN a carrier spread over the cell on relaxing, so there are no values.", "In this host bonds that should be equal can come out slightly unequal. "]}, "run_times": ["HSE06 relaxation and search for lower electronic states in our DFT code, 3 runs (216 atoms): 60 to 94 s each on one H100.", "HSE06 in our DFT code: both charges' relaxations, the points of both curves, and the searches for lower electronic states (216 atoms): 534 s on one H100.", "HSE06 relaxation of the perfect supercell, and band edges in the primitive cell, in our DFT code (216 atoms): 17 s on one H200.", "HSE06 electron–phonon couplings with the band edges in our DFT code (216 atoms): 222 s on one H100.", "DD-r²SCAN in our DFT code: both charges' relaxations, the points of both curves, and the searches for lower electronic states (216 atoms): 654 s on one H100.", "DD-r²SCAN relaxation of the perfect supercell, and band edges in the primitive cell, in our DFT code (216 atoms): 23 s on one H100.", "HISS in our DFT code: both charges' relaxations, the points of both curves, and the searches for lower electronic states (216 atoms): 558 s on one H100.", "HISS relaxation of the perfect supercell, and band edges in the primitive cell, in our DFT code (216 atoms): 28 s on one H200.", "r²SCAN in our DFT code: both charges' relaxations, the points of both curves, and the searches for lower electronic states (216 atoms): 3,492 s on 32 vCPUs (Intel Xeon 6975P-C).", "r²SCAN relaxation of the perfect supercell, and band edges in the primitive cell, in our DFT code (216 atoms): 41 s on 32 vCPUs (AMD EPYC)."]}